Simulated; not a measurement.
{"formula": "LiCrV(PO4)2(OH)2", "space_group": "P1", "property": "electric field gradients and quadrupole couplings", "method": {"name": "r²SCAN+U (U = 1 eV on Cr and 1 eV on V)", "program": "dft", "known_error": "In our tests on 74 crystals, none a known magnet or with a U, 83 quadrupole couplings lay typically 10% from the measured ones, but small ones can be far off, and in four salts with nearly degenerate d orbitals Fe's Mössbauer splittings were mostly 1.6 to 3 times too large."}, "notes": ["The gradients are for atoms at rest. Vzz is the tensor's principal value of largest size. A coupling is the size of eQVzz/h, for the isotope's tabulated quadrupole moment Q (Stone, IAEA, INDC(NDS)-0833, 2021). A site's number counts its element's sites in the structure's order.", "The gradients are those of the magnetic state, whose order, uneven filling of the orbitals or slight distortion can give a site a gradient or an asymmetry that the structure's symmetry forbids. Where it makes a site's atoms differ, the largest is given. An NQR line leaves out the hyperfine field of that order, which would split it.", "Our tests had no ²H. Where water or a CH₃, NH₃ or NH₄ group turns, a measured coupling is an average, and can be far smaller.", "The remaining notes are on the crystal's structure and ground state.", "In our tests on oxides, the gap in r²SCAN with a U missed measured ones by 0.5 eV on average, and was about as often too wide as too narrow.", "r²SCAN+U can choose the wrong magnetic order, or give one to a crystal that really has none."], "caution": "Some of these results are doubtful; see the notes after them.", "values": {"sites": {"Li": {"Vzz_1e21_V_per_m2": 0.164, "asymmetry": 0.52, "isotope": "7Li", "quadrupole_coupling_size_MHz": 0.159, "highest_NQR_line_MHz": 0.083}, "Cr": {"Vzz_1e21_V_per_m2": -0.58, "asymmetry": 0.87, "isotope": "53Cr", "quadrupole_coupling_size_MHz": 2.1, "highest_NQR_line_MHz": 1.18}, "V": {"Vzz_1e21_V_per_m2": 7.18, "asymmetry": 0.56, "Vzz_axis": "at 27° to its shortest bond (to O)", "isotope": "51V", "quadrupole_coupling_size_MHz": 9.03, "highest_NQR_line_MHz": 1.87}, "H1": {"Vzz_1e21_V_per_m2": 3.42, "asymmetry": 0.08, "isotope": "2H", "quadrupole_coupling_size_MHz": 0.236, "highest_NQR_line_MHz": 0.182}, "H2": {"Vzz_1e21_V_per_m2": 3.75, "asymmetry": 0.1, "isotope": "2H", "quadrupole_coupling_size_MHz": 0.259, "highest_NQR_line_MHz": 0.201}, "P1": {"Vzz_1e21_V_per_m2": -1.85, "asymmetry": 0.51}, "P2": {"Vzz_1e21_V_per_m2": -1.37, "asymmetry": 0.49}, "O1": {"Vzz_1e21_V_per_m2": 9.69, "asymmetry": 0.05, "isotope": "17O", "quadrupole_coupling_size_MHz": 6.0, "highest_NQR_line_MHz": 1.8}, "O2": {"Vzz_1e21_V_per_m2": 9.43, "asymmetry": 0.31, "isotope": "17O", "quadrupole_coupling_size_MHz": 5.84, "highest_NQR_line_MHz": 1.72}, "O3": {"Vzz_1e21_V_per_m2": 9.91, "asymmetry": 0.23, "isotope": "17O", "quadrupole_coupling_size_MHz": 6.14, "highest_NQR_line_MHz": 1.82}, "O4": {"Vzz_1e21_V_per_m2": 10.0, "asymmetry": 0.28, "isotope": "17O", "quadrupole_coupling_size_MHz": 6.2, "highest_NQR_line_MHz": 1.83}, "O5": {"Vzz_1e21_V_per_m2": 9.29, "asymmetry": 0.36, "isotope": "17O", "quadrupole_coupling_size_MHz": 5.75, "highest_NQR_line_MHz": 1.68}, "O6": {"Vzz_1e21_V_per_m2": 9.73, "asymmetry": 0.09, "isotope": "17O", "quadrupole_coupling_size_MHz": 6.02, "highest_NQR_line_MHz": 1.8}, "O7": {"Vzz_1e21_V_per_m2": 9.17, "asymmetry": 0.98, "isotope": "17O", "quadrupole_coupling_size_MHz": 5.68, "highest_NQR_line_MHz": 1.51}, "O8": {"Vzz_1e21_V_per_m2": 9.66, "asymmetry": 0.32, "isotope": "17O", "quadrupole_coupling_size_MHz": 5.98, "highest_NQR_line_MHz": 1.76}, "O9": {"Vzz_1e21_V_per_m2": 9.48, "asymmetry": 0.4, "isotope": "17O", "quadrupole_coupling_size_MHz": 5.87, "highest_NQR_line_MHz": 1.71}, "O10": {"Vzz_1e21_V_per_m2": 8.79, "asymmetry": 0.95, "isotope": "17O", "quadrupole_coupling_size_MHz": 5.44, "highest_NQR_line_MHz": 1.45}}}, "structure": {"cell": {"a": 5.211, "b": 5.233, "c": 7.251, "alpha": 106.21, "beta": 109.13, "gamma": 98.6}, "sites": [["Li", "1a", -0.0265, -0.0116, -0.0122], ["Cr", "1a", 0.8041, 0.4169, 0.8661], ["V", "1a", 0.8083, 0.4299, 0.3747], ["H", "1a", 0.1454, 0.4482, 0.2034], ["H", "1a", 0.4821, 0.4692, 0.5531], ["P", "1a", 0.1415, 0.0848, 0.6368], ["P", "1a", 0.4775, 0.7671, 0.1033], ["O", "1a", 0.0565, 0.7802, 0.4881], ["O", "1a", 0.105, 0.2739, 0.5052], ["O", "1a", 0.1676, 0.6958, 0.958], ["O", "1a", 0.4465, 0.1568, 0.7837], ["O", "1a", 0.5044, 0.5832, 0.2387], ["O", "1a", 0.5552, 0.0746, 0.2395], ["O", "1a", 0.6833, 0.4825, 0.5989], ["O", "1a", 0.6729, 0.7327, 0.986], ["O", "1a", 0.9496, 0.1089, 0.758], ["O", "1a", 0.9429, 0.3561, 0.139]], "relaxed_in": "r²SCAN+U (U = 1 eV on Cr and 1 eV on V)", "starting_structure": "a calculated one from the Materials Project"}, "ground_state": {"method": "r²SCAN+U", "program": "dft", "energy_above_hull_meV_per_atom": 6, "magnetic_order": "ferromagnetic"}, "notes_on_the_results": {"notes": ["By Löwdin's projections, V's d orbitals hold 3.04 electrons, and dxy + dx²−y² − (dxz + dyz)/2 − dz² is +0.56, with z along the axis of Vzz. These counts move charge from anions to cations, so they compare only between sites with like neighbours, and to about 0.03 electron. A positive imbalance makes Vzz more positive, but uneven p orbitals, which aren't counted, often outweigh it.", "Where the asymmetry is near 1, Vzz's sign and axis say little.", "The remaining notes are on the crystal's structure and ground state.", "The gap depends on the magnetic order: on the k-points of the final runs in r²SCAN+U, an order with opposed spins at +0.5 meV per Cr or V atom has a gap about 0.4 eV wider than the given order's.", "The electrons with a U may settle in several states, and this is the lowest that a search found in this cell."]}, "run_times": {"this_property": ["r²SCAN+U single point with electric field gradients (17 atoms, 320 k-points, spin-polarised): 79 s on 16 vCPUs (Intel Xeon).", "r²SCAN+U single point (17 atoms, 320 k-points, spin-polarised): 3.3 min on 16 vCPUs (Intel Xeon).", "Together these used 74 vCPU-minutes."]}}